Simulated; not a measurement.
{"formula": "Mn5B6", "space_group": "Cmmm", "property": "orbital make-up of the electronic states", "method": {"name": "r²SCAN, with Löwdin's projections of the states", "program": "our DFT code", "known_error": "In our tests on 61 crystals, our DFT code and VASP agreed within 0.05 eV on a centre and 1 point on a share nine times in ten, but another choice of orbitals often changes a share by 10 to 60% of itself, and typically moves a centre by 0.1 eV, or by 0.3 for an early metal's d and 0.7 for a metal's p."}, "notes": ["Our DFT code projects the states on free atoms' orbitals, made orthogonal by Löwdin's method, and our own script averages over energy, so counts and shares are approximate.", "A shell's centre is the mean energy of the middle 80% of its filled states, over all its element's atoms, and its marks are the means around their 10% and 90% points. Its count includes its share of the bonds, so a formally empty shell has one too.", "Energies are from the Fermi level, and states are counted down to −12 eV, or −17 for B 2p. A shell may have gaps between its marks, so its centre is a mean and needn't be a level. Weight in a distant band can pull a mark far out, and the centre too.", "Densities of states are of both spins, and are converged to about 5%, except beside narrow peaks and in dips. Those at the Fermi level are averaged over about 0.1 eV, so beside a steep edge they take in its tail.", "The rest of the states lies in shells that aren't named, such as most elements' outer s, or in no orbital, as between the atoms. Most metals' empty p shells aren't projected on, so their neighbours' counts and shares take in part of that weight.", "The remaining notes are on the crystal's structure and ground state.", "r²SCAN can give a metal moments that are too large, or that the real one lacks, and can choose the wrong order."], "structure": {"cell": {"a": 2.944, "b": 20.538, "c": 2.99}, "sites": [["Mn", "2a", 0, 0, 0], ["Mn", "4i", 0, 0.3827, 0], ["Mn", "4j", 0, 0.1957, 0.5], ["B", "4i", 0, 0.2751, 0], ["B", "4j", 0, 0.0889, 0.5], ["B", "4j", 0, 0.4582, 0.5]], "relaxed_in": "r²SCAN", "starting_structure": "a calculated one, made by putting other elements into a structure from the Materials Project or the Crystallography Open Database and relaxing it with the learned potential PET-OMat"}, "values": {"filled_shells": {"Mn 3d": {"electrons_per_atom": 5.8, "centre_eV": -2.66, "lower_mark_eV": -5.7, "upper_mark_eV": -0.7}, "B 2p": {"electrons_per_atom": 2.7, "centre_eV": -5.44, "lower_mark_eV": -10.2, "upper_mark_eV": -2.2}}, "states_at_the_fermi_level_per_eV_per_atom": 0.29, "mean_states_per_eV_per_atom_in_ranges_from_the_fermi_level": {"−1.5 to 0 eV": 0.61, "−0.3 to 0 eV": 0.33, "0 to 0.3 eV": 0.29, "0 to 1.5 eV": 0.38}, "shares_at_the_fermi_level_percent": {"Mn 3d": 77, "B 2p": 18, "the rest": 5}, "states_at_the_fermi_level_per_eV_per_atom_of_its_element": {"Mn 3d": 0.5, "B 2p": 0.097}}, "ground_state": {"method": "r²SCAN", "program": "our DFT code", "energy_above_hull_meV_per_atom": 17, "magnetic_order": "ferromagnetic"}, "notes_on_the_results": {"notes": ["Within 1.5 eV of the Fermi level the density of states, per eV and atom and averaged over about 0.1 eV, is highest (1.02) at −1.40 eV. It stays above half of that from −2.12 to −0.73 eV, which reaches beyond those 1.5 eV. Within 1.5 eV of the Fermi level it is lowest (0.28) at +0.05 eV."]}, "run_times": {"this_property": ["Our DFT code, r²SCAN single point with density of states (11 atoms, 12×12×12 k-mesh, 22×22×22 k-mesh for the density of states, spin-polarised): 2.4 min on 16 vCPUs (AMD EPYC)."]}}